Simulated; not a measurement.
{"formula": "ScAgSi", "space_group": "P2_1/m", "property": "relaxed structure and formation energy", "method": {"name": "r²SCAN", "program": "dft", "known_error": "On alloys and other crystals with few anions or none in our tests, it missed measured formation enthalpies by 0.05 eV per atom and volumes by 1.5% on average. Its competing phases and elements may have used any of our builds. Put on one zero, their energies agreed within 0.13 meV per atom in nine of ten, but about one magnetic run in fifty ended in another state."}, "notes": ["A learned potential took the relaxation's first steps, and DFT finished it. No distortion of lower symmetry was looked for, except any that an order of spins or orbitals brings, so the crystal may be unstable against one.", "The hull is built from a list of measured and predicted phases of these elements, in the same method. Most of those were relaxed by a learned potential and then loosely by DFT, which in a few left the potential's cell as it was.", "In our tests the cohesive energies of 22 transition metals missed by 0.4 eV per atom on average, and a compound carries its elements' errors in proportion.", "The states at the Fermi level are averaged over about 0.1 eV.", "A label such as Sc1 counts that element's sites, in the structure's order.", "The formation energy is relative to hcp Sc (ferromagnetic in r²SCAN, unlike the real metal; the moments lower that metal by about 40 meV per Sc atom), fcc Ag and diamond Si."], "structure": {"cell": {"a": 6.781, "b": 4.029, "c": 11.636, "beta": 90.19}, "sites": [["Sc", "2e", 0.0283, 0.25, 0.2084], ["Sc", "2e", 0.5289, 0.25, 0.1228], ["Sc", "2e", 0.6594, 0.25, 0.4179], ["Ag", "2e", 0.0032, 0.25, 0.5894], ["Ag", "2e", 0.1439, 0.25, 0.9595], ["Ag", "2e", 0.6315, 0.25, 0.7058], ["Si", "2e", 0.2558, 0.25, 0.4163], ["Si", "2e", 0.2604, 0.25, 0.7506], ["Si", "2e", 0.7486, 0.25, 0.9166]], "relaxed_in": "r²SCAN", "before_relaxation": {"source": "a calculated one from the Alexandria database", "space_group": "P2_1/m", "cell": {"a": 6.811, "b": 4.038, "c": 11.699, "beta": 90.26}, "sites": [["Sc", "2e", 0.0288, 0.25, 0.209], ["Sc", "2e", 0.53, 0.25, 0.1223], ["Sc", "2e", 0.6587, 0.25, 0.4173], ["Ag", "2e", 0.0033, 0.25, 0.59], ["Ag", "2e", 0.1451, 0.25, 0.9598], ["Ag", "2e", 0.6305, 0.25, 0.705], ["Si", "2e", 0.2564, 0.25, 0.4175], ["Si", "2e", 0.2604, 0.25, 0.7509], ["Si", "2e", 0.7476, 0.25, 0.9156]]}}, "values": {"formation_energy_eV_per_atom": -0.558, "energy_above_hull_meV_per_atom": 22, "cohesive_energy_eV_per_atom": 4.41, "band_gap_eV": 0.0, "states_at_fermi_level_per_eV_per_atom": 0.1, "unenhanced_sommerfeld_coefficient_mJ_per_K2_per_mol_of_atoms": 0.25, "density_g_per_cm3": 5.67, "volume_Å3_per_atom": 17.66, "magnetic_order": "none", "dimensions_of_bonding": 3, "is_polar": false, "nearest_neighbours_Å": {"Ag–Si": 2.56, "Sc–Si": 2.74}, "neighbours": {"Sc1": "5 Si (2 at 2.85, 1 at 2.86 and 2 at 2.91 Å), 7 Ag at 3.00 to 3.22 Å and 3 Sc (1 at 3.50, 1 at 3.53 and 1 at 3.54 Å)", "Sc2": "5 Si (2 at 2.79, 1 at 2.83 and 2 at 2.87 Å), 5 Ag (2 at 3.04, 2 at 3.15 and 1 at 3.22 Å) and 5 Sc (2 at 3.52, 1 at 3.53 and 2 at 3.54 Å)", "Sc3": "5 Si (1 at 2.74, 2 at 2.85 and 2 at 2.86 Å), 6 Ag at 3.05 to 3.36 Å and 4 Sc (1 at 3.50, 2 at 3.52 and 1 at 3.54 Å)", "Ag1": "4 Si (1 at 2.56, 1 at 2.65 and 2 at 2.67 Å), 3 Ag (1 at 2.87 and 2 at 2.90 Å) and 5 Sc (2 at 3.05, 1 at 3.06 and 2 at 3.11 Å) [distorted cuboctahedron]", "Ag2": "4 Si (1 at 2.56, 2 at 2.58 and 1 at 2.73 Å), 2 Ag at 2.96 Å and 6 Sc at 3.00 to 3.22 Å [distorted cuboctahedron]", "Ag3": "4 Si (1 at 2.57 and 3 at 2.58 Å), 1 Ag at 2.87 Å and 7 Sc at 3.04 to 3.36 Å", "Si1": "5 Ag (2 at 2.58, 1 at 2.65 and 2 at 2.67 Å) and 4 Sc (1 at 2.74, 2 at 2.85 and 1 at 2.86 Å)", "Si2": "3 Ag (2 at 2.56 and 1 at 2.57 Å) and 6 Sc (2 at 2.85, 2 at 2.86 and 2 at 2.87 Å)", "Si3": "4 Ag (3 at 2.58 and 1 at 2.73 Å) and 5 Sc (2 at 2.79, 1 at 2.83 and 2 at 2.91 Å)"}, "shortest_distances_of_other_pairs_Å": {"Si–Si": 3.83}, "lowest_mixture_of_other_formulas": [{"formula": "ScSi", "space_group": "Cmcm", "share_of_atoms": 0.667, "formation_energy_eV_per_atom": -0.87, "structure_is_from": "the Materials Project"}, {"formula": "Ag", "share_of_atoms": 0.333}], "energy_above_that_mixture_meV_per_atom": 22}, "notes_on_the_results": {"notes": ["Another structure of this formula, one built by analogy with a form of ScAgGe, in space group P-62m, lies 8 meV per atom below the crystal. That structure has a formation energy of −0.565 eV per atom and 17.6 Å³ per atom, and is listed with 9 atoms in its primitive cell. On its own mesh of k-points, that structure's gap is zero in r²SCAN.", "No lower state came from starting with parallel spins.", "It has no gap, as the valence and conduction bands overlap, by at least 0.33 eV."]}, "run_times": {"relaxation_and_ground_state": ["The learned potential PET-MAD, first guess at the structure, which DFT may not use (18 atoms): 10 s on 4 vCPUs (Intel Xeon).", "r²SCAN single point (18 atoms, 30 k-points, spin-polarised): 41 s on 4 vCPUs (Intel Xeon).", "r²SCAN single point, 4 runs (18 atoms): from 12 s (135 k-points, light settings) to 19 s (135 k-points, spin-polarised, light settings) on 16 vCPUs (Intel Xeon), summing to 67 s.", "r²SCAN relaxation, 2 runs (18 atoms): 7 s (120 k-points, 2 steps) and 15 s (60 k-points, 4 steps) on 16 vCPUs.", "r²SCAN single point with band energies, 3 runs (18 atoms, 144 k-points): from 11 s (bands at 35 k-points) to 27 s (bands at 207 k-points) on 16 vCPUs, summing to 51 s.", "Together these used 41 vCPU-minutes."]}}